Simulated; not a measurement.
{"formula": "HfNiZnAl", "space_group": "F-43m", "property": "plasma frequency and Fermi velocity", "method": {"name": "r²SCAN", "program": "The DFT code and BoltzTraP2 26.3.1", "known_error": "In our tests on 28 metals, its plasma frequencies missed the measured ones by 13% in the median and were mostly too high, most of all in the magnets Fe and FeSn, at 1.7 and 2.6 times the measured."}, "notes": ["BoltzTraP2 interpolated the bands from 286 irreducible k-points. The sums over the Fermi surface are at 300 K, without spin–orbit coupling. The plasma frequency is Drude's, unscreened. All electrons are taken to have one mean free path λ, which isn't calculated. Correlations that make electrons heavier are left out."], "structure": {"cell": {"a": 6.175}, "sites": [["Hf", "4a", 0, 0, 0], ["Ni", "4c", 0.25, 0.25, 0.25], ["Zn", "4d", 0.75, 0.75, 0.75], ["Al", "4b", 0.5, 0.5, 0.5]], "relaxed_in": "r²SCAN", "starting_structure": "a calculated one from the Alexandria database"}, "values": {"plasma_frequency_eV": 5.31, "rms_fermi_velocity_1e5_m_per_s": 6.95, "resistivity_times_mean_free_path_1e-16_ohm_m2": 12.2}, "ground_state": {"method": "r²SCAN", "program": "dft", "energy_above_hull_meV_per_atom": 96, "magnetic_order": "none"}, "notes_on_the_results": {"notes": ["On their own k-mesh, these sums have 0.33 states per eV and atom at the Fermi level."]}, "run_times": {"this_property": ["r²SCAN single point with band energies, 5 runs (4 atoms, 9×9×9 k-mesh): from 10 s (bands at 56 k-points) to 27 s (bands at 320 k-points) on 4 vCPUs (Intel Xeon), summing to 87 s.", "BoltzTraP2, band interpolation and Boltzmann transport, 3 runs (4 atoms, 1 band): from 6 s (56 irreducible k-points) to 9 s (286 irreducible k-points) on 4 vCPUs (AMD EPYC), summing to 21 s.", "Together these used 7.2 vCPU-minutes."]}}